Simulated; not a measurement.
{"formula": "Cs6H5I", "space_group": "C2/m", "property": "refractive index and optical absorption", "method": {"name": "r²SCAN+rVV10 by independent particles, moved to HSE06's gap, without excitons, local fields, phonons or spin–orbit coupling", "program": "dft", "known_error": "In our tests on 54 crystals with direct gaps over 1.2 eV, it missed the refractive index measured below the gap by 3% on average, while Abbe numbers were about a quarter too high, and absorption near the edge was often only half the measured."}, "notes": ["If p, d or f levels of I form a band edge, spin–orbit coupling mixes them, which can brighten a weak or forbidden transition, though not one that parity forbids.", "The onsets share the error of HSE06's gap. In our tests on 150 semiconductors to which it gave 1 to 4 eV, HSE06 missed the measured gap by 0.3 eV on average, and was up to about 1 eV too narrow in ionic ones.", "Coordinates of k are in the reciprocal axes of the conventional cell.", "The remaining notes are on the crystal's structure and ground state.", "The gap in r²SCAN+rVV10 is typically 20 to 30% too narrow, by our tests."], "values": {"refractive_index_at_long_wavelengths": 1.7, "electronic_permittivity": 2.87, "refractive_index_at_589_nm": 1.75, "birefringence_at_long_wavelengths": 0.004, "birefringence_at_589_nm": 0.006, "abbe_number": 18, "onset_of_direct_absorption_at_1_per_μm_eV": 3.93, "onset_above_band_gap_eV": 0.03, "onset_of_direct_absorption_at_10_per_μm_eV": 4.04, "direct_absorption_at_589_nm_per_μm": 0, "efficiency_of_an_ideal_solar_cell_0.5_μm_thick_by_direct_absorption_percent": 0.1}, "structure": {"cell": {"a": 8.15, "b": 13.991, "c": 8.073, "beta": 110.01}, "sites": [["Cs", "4i", 0.2296, 0, 0.7837], ["Cs", "8j", 0.2168, 0.1878, 0.2405], ["H", "2a", 0, 0, 0], ["H", "4g", 0, 0.341, 0], ["H", "4h", 0, 0.1704, 0.5], ["I", "2d", 0, 0.5, 0.5]], "relaxed_in": "r²SCAN+rVV10", "starting_structure": "a calculated one from the Alexandria database"}, "ground_state": {"method": "r²SCAN+rVV10", "program": "dft", "energy_above_hull_meV_per_atom": 49, "magnetic_order": "none"}, "notes_on_the_results": {"notes": ["Every transition is moved up by 0.66 eV, which makes the least direct gap 3.93 eV, as in HSE06. The band gap in HSE06 is 3.91 eV, and without phonons nothing is absorbed between the two.", "The transition across r²SCAN+rVV10's least direct gap, at the zone-boundary point k = (0, 1, 0), is weak: its Kane energy 2|p|²/m is 0.84 eV, as a mean over polarisations. The first transition at that point whose mean Kane energy is 1 eV or more lies 1.25 eV higher.", "The polarisations' onsets lie close together: their spread, from where one reaches 1 per μm to where all do, is 0.04 eV.", "Up to 11 eV, the mean ε₂, smoothed by 0.1 eV, has peaks of 2.3 at 4.6 eV, 3.0 at 7.0 eV and 1.9 at 9.8 eV."]}, "run_times": {"this_property": ["HSE06 single point with band energies (12 atoms, 18 k-points, bands at 6 k-points): 13 s on 16 vCPUs (Intel Xeon).", "r²SCAN+rVV10 single point with independent-particle optics (12 atoms, 36 k-points, 112 bands, k·p interpolation between the k-points): 71 s on 4 vCPUs (Intel Xeon).", "r²SCAN+rVV10 single point with independent-particle optics (12 atoms, 36 k-points, 1 k-point for the optics, 30 empty bands): 47 s on 4 vCPUs (Intel Xeon).", "Together these used 11 vCPU-minutes."]}}